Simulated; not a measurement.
{"formula": "Ti2NiPt", "space_group": "P4/mmm", "property": "relaxed structure and formation energy", "method": {"name": "r²SCAN", "program": "dft", "known_error": "On alloys and other crystals with few anions or none in our tests, it missed measured formation enthalpies by 0.05 eV per atom and volumes by 1.5% on average."}, "notes": ["A learned potential took the relaxation's first steps, and DFT finished it. No distortion of lower symmetry was looked for, except any that an order of spins or orbitals brings, so the crystal may be unstable against one.", "The values with spin–orbit coupling rest on a further run, with no atom moved and the spins started along c. All the others leave it out.", "The hull is built from a list of measured and predicted phases of these elements, in the same method. Most of those were relaxed by a learned potential and then loosely by DFT, which in a few left the potential's cell as it was.", "In our tests the cohesive energies of 22 transition metals missed by 0.4 eV per atom on average, and a compound carries its elements' errors in proportion.", "The states at the Fermi level are averaged over about 0.1 eV.", "The formation energy is relative to ω-Ti (lower in r²SCAN than its usual form), ferromagnetic fcc Ni and fcc Pt.", "Our list of phases has no other structure of this formula, so none was compared.", "r²SCAN can give a metal moments that are too large, or that the real one lacks, and can choose the wrong order."], "structure": {"cell": {"a": 3.894, "c": 3.78}, "sites": [["Ti", "2e", 0, 0.5, 0.5], ["Ni", "1a", 0, 0, 0], ["Pt", "1c", 0.5, 0.5, 0]], "relaxed_in": "r²SCAN", "before_relaxation": {"source": "a calculated one from the Alexandria database", "space_group": "P4/mmm", "cell": {"a": 3.923, "c": 3.784}, "sites": [["Ti", "2e", 0, 0.5, 0.5], ["Ni", "1a", 0, 0, 0], ["Pt", "1c", 0.5, 0.5, 0]]}}, "values": {"formation_energy_eV_per_atom": -0.67, "energy_above_hull_meV_per_atom": 63, "cohesive_energy_eV_per_atom": 5.6, "band_gap_eV": 0.0, "states_at_fermi_level_per_eV_per_atom": 0.74, "unenhanced_sommerfeld_coefficient_mJ_per_K2_per_mol_of_atoms": 1.75, "density_g_per_cm3": 10.13, "volume_Å3_per_atom": 14.33, "magnetic_order": "antiferromagnetic", "kind_of_order_is_decided_in_this_method": true, "net_moment_μB_per_formula_unit": 0.0, "formation_energy_with_spin_orbit_eV_per_atom": -0.67, "band_gap_with_spin_orbit_eV": 0.0, "states_at_fermi_level_with_spin_orbit_per_eV_per_atom": 0.75, "dimensions_of_bonding": 3, "is_polar": false, "nearest_neighbours_Å": {"Ti–Ni": 2.71, "Ti–Pt": 2.71}, "neighbours": {"Ti": "4 Ni at 2.71 Å, 4 Pt at 2.71 Å and 4 Ti at 2.75 Å [cuboctahedron]", "Ni": "8 Ti at 2.71 Å and 4 Pt at 2.75 Å [cuboctahedron]", "Pt": "8 Ti at 2.71 Å and 4 Ni at 2.75 Å [cuboctahedron]"}, "shortest_distances_of_other_pairs_Å": {"Ni–Ni": 3.78, "Pt–Pt": 3.78}, "lowest_mixture_of_other_formulas": [{"formula": "Ti5Pt3", "space_group": "P-4m2", "share_of_atoms": 0.667, "formation_energy_eV_per_atom": -0.866, "structure_is_by_analogy": true}, {"formula": "TiNi3", "space_group": "P6_3/mmc", "share_of_atoms": 0.333, "formation_energy_eV_per_atom": -0.465, "structure_is_from": "the Materials Project"}], "energy_above_that_mixture_meV_per_atom": 63}, "run_times": {"relaxation_and_ground_state": ["The learned potential PET-OMat, first guess at the structure, which DFT may not use (4 atoms): 10 s on 4 vCPUs (AMD EPYC).", "r²SCAN single point, 12 runs: from 4 s (4 atoms, 700 k-points, light settings) to 64 s (16 atoms, 192 k-points, spin-polarised, light settings) on 4 vCPUs, summing to 7.5 min.", "r²SCAN single point, 2 runs (spin-polarised): 18 s (16 atoms, 192 k-points, light settings) and 26 s (8 atoms, 1,728 k-points) on 16 vCPUs (AMD EPYC).", "r²SCAN relaxation (4 atoms, 640 k-points, spin-polarised, 4 steps): 46 s on 4 vCPUs (AMD EPYC).", "r²SCAN relaxation (4 atoms, 3,456 k-points, spin-polarised, 5 steps): 3.0 min on 16 vCPUs (Intel Xeon).", "r²SCAN single point with band energies (8 atoms, 1,728 k-points, bands at 175 k-points, spin-polarised): 28 s on 16 vCPUs (AMD EPYC).", "r²SCAN single point with density of states (8 atoms, 216 k-points, 1,728-point k-mesh for the density of states, spin-polarised): 12 s on 16 vCPUs (Intel Xeon).", "r²SCAN+SOC single point with density of states (8 atoms, 216 k-points, 1,728-point k-mesh for the density of states): 62 s on 16 vCPUs (AMD EPYC).", "Together these used 2.0 vCPU-hours."]}}